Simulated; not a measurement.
{"material": "amorphous SiO₂/largely crystalline HfO₂ with an oxide layer of 50% Dy and 50% Ra, at 3.6×10¹⁴ cations/cm²", "family": "thinner and thicker dipole layers between amorphous silica and largely crystalline hafnia", "design": {"dopant": "Ra", "codopant": "Dy", "share": 50, "cations": 4}, "added_cations_1e14_per_cm2": {"Dy": 1.81, "Ra": 1.81}, "method": "Learned potentials made this structure. NEP89 quenched the two films, and PET-MAD relaxed them, and then, with every mass set to 25 u, melted the middle of the stack at 5000 K, held it at 3200 K for 4.5 ps, cooled it to 1400 K in 9 ps and then to 100 K, and relaxed it. r²SCAN in our DFT code at 500 eV (PAW, Γ point, dipole correction) then relaxed it for up to 12 steps, towards 0.12 eV/Å. Atoms tagged 0 stayed where the potentials put them, and those tagged 2 moved as one body. The undoped stacks' and crystalline oxides' values were calculated beforehand in our DFT code, with the same PAW files. A threshold shift is the vacuum step of a blank, which is the same stack with a layer of HfO₂, less this stack's. The learned potential is poor for open 4f shells, so it melted Y in place of Dy, and only the DFT relaxation tells the two apart. There Dy is trivalent, with its 4f electrons held in the core, so their levels are left out of the gap. The blank's layer has as many cations as this one. What HSE06 adds to the blank is taken from a blank with eight. No cell was tested for whether bonds still join the silica to the hafnia.", "check_against_measurements": "At this dose the method failed its check. With La, Al and Y, mean shifts from the blank were 0.165 V off, where predicting no shift gives 0.166, though the three came out in the measured order. From the stack with no layer, which wasn't the check's zero, they were 0.05 V off. The measured values were interpolated or scaled from other doses, and the other elements and quantities are unchecked at this one. Measured with Dy alone, in other stacks: about −0.25 V from a 1 nm cap, of which an unknown share reached the interface (Van Elshocht et al., Journal of Vacuum Science and Technology B 27, 209, 2009). No measured shift was compared for Ra.", "limits": "There is no silicon channel, gate metal or fixed charge, and the layer was put at the interface by hand. The potentials have no explicit long-range electrostatics. PET-MAD's energies favour large dipoles more than r²SCAN's do, so it probably exaggerates differences between layers. The slab's free faces can set its gap. The melt's height is fixed by an assumed volume for each oxide, which the added thickness mostly repeats.", "note": "This is one small glass. Its step scatters from glass to glass by 0.6 to 1.2 V, depending on the layer, so only the mean of many is a prediction. A state's shares are as our DFT code divides it among the atoms, and another division would give other shares.", "caution": "Some of these results are doubtful; see the notes after them.", "zero_of_the_shifts": "The blank only adds HfO₂ to HfO₂, which should shift nothing, yet its vacuum step lies 0.21 ± 0.05 V from that of the stack with no layer, for an unknown cause. So the zero of these shifts is unsure by about that much, and those from the blank were mostly more negative than the measured ones.", "threshold_shift_of_all_cells_V": {"mean": -0.518, "standard_error": 0.079, "cells": 128, "mean_from_the_stack_with_no_layer": -0.305}, "r2SCAN": {"vacuum_step_hafnia_less_silica_eV": -1.011, "slab_gap_eV": 4.275, "highest_filled_state_shares": {"O": 0.95, "Si": 0.01, "Hf": 0.03, "Dy": 0.0, "Ra": 0.0}, "lowest_empty_state_shares": {"O": 0.39, "Si": 0.0, "Hf": 0.61, "Dy": 0.0, "Ra": 0.0}, "threshold_shift_V": -0.601, "largest_force_left_eV_per_angstrom": 0.35, "dopants": {"Dy": {"effective_coordination_number": 4.08, "oxygen_bond_angstrom": 2.183, "share_of_its_oxygens_on_Si": 0.5, "share_of_its_oxygens_on_Hf": 0.38}, "Ra": {"effective_coordination_number": 6.82, "oxygen_bond_angstrom": 2.849, "share_of_its_oxygens_on_Si": 0.36, "share_of_its_oxygens_on_Hf": 0.64}}, "Si_O_Si_bridges": 45, "oxygens_on_one_Si": 6, "O_O_bonds": 0}, "structure_from_the_learned_potentials": {"cell_angstrom": [10.5, 10.5, 28.0], "elements": "O O O O O O Si O O O O Si O Si O O O O O O Si Si O O O Si O O Si Si O O Si O O O Si Si O O O Si O Si O Si O O O O O Si Si Si O O Si Si O Si O Si O Si O O O Si O O O Si O Hf Hf O O Hf O Hf Hf O O Hf O O Hf O O O O O Hf Hf Hf O O O O O O Hf O Hf O O O Hf O Hf O Hf Hf Hf O O Hf O O O O O O Hf O O O O O O O O Hf O O O Hf Hf O O Hf Hf O O O Dy Ra Ra O O O Dy O", "tags": "011100101001001010101011100101000010110010110100011001110010010011011101122211221122222221111111222122221222111221111121211112221121122121222111111111111", "positions_angstrom": [[5.513, 0.102, 5.442], [9.984, 0.432, 9.755], [2.851, 5.308, 12.845], [6.381, 7.377, 10.226], [1.048, 9.253, 6.206], [4.401, 6.578, 8.33], [4.298, 3.651, 9.582], [0.268, 1.223, 5.401], [5.56, 0.847, 12.356], [9.171, 1.807, 7.387], [7.974, 6.078, 5.273], [4.351, 1.92, 12.258], [6.774, 4.021, 6.251], [9.333, 6.546, 8.015], [7.908, 1.914, 11.641], [2.059, 8.61, 8.519], [10.145, 8.503, 11.112], [5.366, 3.629, 8.333], [9.346, 6.541, 9.633], [2.837, 3.448, 8.893], [5.144, 7.701, 9.244], [8.251, 4.642, 6.051], [4.075, 5.04, 10.481], [8.146, 7.27, 12.035], [1.691, 1.955, 10.741], [6.03, 10.327, 8.456], [4.247, 4.987, 6.288], [6.378, 0.457, 9.868], [10.263, 1.562, 8.54], [2.504, 8.42, 10.056], [8.074, 7.434, 7.46], [4.642, 2.486, 6.034], [9.298, 1.867, 5.767], [9.106, 3.44, 5.33], [10.097, 5.781, 12.1], [2.879, 0.58, 5.941], [6.907, 0.71, 11.391], [2.683, 5.492, 11.231], [4.71, 0.629, 7.916], [7.489, 8.835, 5.346], [0.674, 2.816, 13.03], [4.408, 0.924, 6.326], [2.222, 7.02, 10.876], [1.404, 1.602, 12.319], [7.22, 0.104, 7.403], [3.628, 4.365, 14.042], [5.75, 8.758, 8.219], [9.016, 5.047, 7.441], [2.831, 7.26, 6.385], [0.319, 0.363, 12.299], [1.824, 9.673, 10.755], [1.318, 0.357, 6.321], [1.547, 7.996, 7.112], [1.538, 3.251, 9.822], [2.951, 1.18, 12.729], [1.46, 4.586, 10.706], [7.268, 7.373, 6.026], [4.265, 6.544, 6.708], [7.514, 9.687, 11.651], [5.257, 3.793, 6.72], [1.049, 0.831, 7.858], [6.888, 8.165, 11.549], [5.643, 7.14, 6.066], [7.098, 10.354, 5.791], [4.489, 2.514, 10.729], [4.109, 8.508, 10.197], [0.276, 7.023, 7.394], [0.221, 10.011, 10.914], [5.889, 8.118, 12.777], [0.11, 3.046, 9.096], [8.124, 0.929, 5.129], [9.541, 6.976, 11.198], [0.348, 2.376, 17.071], [0.482, 2.092, 22.44], [0.483, 7.347, 22.439], [5.735, 3.246, 22.862], [4.304, 7.715, 17.606], [7.263, 8.255, 14.398], [9.236, 8.497, 22.863], [9.233, 9.932, 21.335], [0.481, 0.98, 18.663], [9.226, 2.208, 19.056], [2.228, 8.495, 22.865], [7.482, 7.349, 22.444], [7.482, 0.843, 20.854], [3.982, 0.843, 20.852], [2.233, 4.681, 21.342], [5.733, 8.496, 22.871], [9.233, 6.055, 22.812], [5.576, 2.196, 18.727], [5.685, 10.14, 19.203], [2.086, 7.384, 18.737], [5.681, 9.185, 17.365], [2.326, 8.902, 17.44], [7.362, 1.309, 18.656], [9.281, 4.916, 19.239], [7.486, 3.569, 21.047], [3.983, 6.094, 20.857], [0.486, 6.086, 20.859], [7.298, 6.461, 14.807], [0.484, 3.56, 21.05], [3.982, 7.345, 22.443], [5.73, 0.805, 22.809], [2.232, 9.93, 21.334], [3.826, 4.716, 17.241], [0.482, 8.81, 21.04], [2.235, 6.053, 22.813], [5.734, 4.686, 21.338], [5.807, 5.424, 19.121], [4.008, 1.042, 18.807], [9.239, 10.201, 19.166], [5.732, 9.934, 21.339], [9.236, 4.684, 21.341], [7.637, 6.203, 18.693], [4.746, 5.328, 14.641], [7.619, 2.64, 17.036], [2.118, 3.709, 17.082], [7.424, 10.41, 17.197], [2.231, 3.242, 22.87], [8.951, 8.665, 15.402], [3.983, 3.568, 21.053], [2.523, 3.8, 15.083], [8.035, 5.213, 17.041], [3.908, 6.03, 18.659], [2.172, 4.827, 19.194], [9.232, 0.802, 22.807], [3.984, 8.817, 21.054], [0.482, 0.836, 20.855], [8.431, 3.992, 14.248], [7.189, 7.926, 17.844], [7.482, 6.095, 20.859], [2.422, 2.171, 18.381], [9.034, 9.12, 17.394], [9.233, 3.244, 22.867], [5.731, 6.054, 22.811], [2.201, 10.222, 19.226], [7.483, 2.099, 22.436], [0.55, 6.135, 18.81], [7.482, 8.817, 21.052], [2.231, 0.8, 22.806], [3.982, 2.095, 22.438], [9.269, 3.546, 17.571], [0.475, 9.939, 17.293], [0.489, 4.985, 17.1], [9.588, 7.386, 18.289], [9.243, 3.519, 12.435], [10.248, 6.272, 14.799], [3.656, 7.934, 14.023], [4.484, 3.161, 13.3], [5.756, 8.982, 15.365], [1.844, 7.944, 15.828], [6.731, 4.465, 15.434], [3.883, 10.303, 17.15]]}, "structure_after_r2SCAN": {"cell_angstrom": [10.5, 10.5, 28.0], "elements": "O O O O O O Si O O O O Si O Si O O O O O O Si Si O O O Si O O Si Si O O Si O O O Si Si O O O Si O Si O Si O O O O O Si Si Si O O Si Si O Si O Si O Si O O O Si O O O Si O Hf Hf O O Hf O Hf Hf O O Hf O O Hf O O O O O Hf Hf Hf O O O O O O Hf O Hf O O O Hf O Hf O Hf Hf Hf O O Hf O O O O O O Hf O O O O O O O O Hf O O O Hf Hf O O Hf Hf O O O Dy Ra Ra O O O Dy O", "tags": "011100101001001010101011100101000010110010110100011001110010010011011101122211221122222221111111222122221222111221111121211112221121122121222111111111111", "positions_angstrom": [[5.513, 0.102, 5.442], [9.942, 0.463, 9.752], [2.887, 5.472, 12.831], [6.311, 7.416, 10.263], [1.048, 9.253, 6.206], [4.401, 6.578, 8.33], [4.29, 3.668, 9.58], [0.268, 1.223, 5.401], [5.604, 0.978, 12.383], [9.171, 1.807, 7.387], [7.974, 6.078, 5.273], [4.316, 1.951, 12.237], [6.774, 4.021, 6.251], [9.333, 6.546, 8.015], [7.969, 1.993, 11.684], [2.059, 8.61, 8.519], [10.048, 8.577, 11.111], [5.366, 3.629, 8.333], [9.336, 6.565, 9.619], [2.837, 3.448, 8.893], [5.105, 7.73, 9.248], [8.251, 4.642, 6.051], [4.07, 5.053, 10.476], [8.063, 7.274, 11.974], [1.643, 1.982, 10.751], [6.03, 10.327, 8.456], [4.247, 4.987, 6.288], [6.458, 0.377, 9.905], [10.263, 1.562, 8.54], [2.488, 8.465, 10.056], [8.074, 7.434, 7.46], [4.642, 2.486, 6.034], [9.298, 1.867, 5.767], [9.106, 3.44, 5.33], [10.131, 5.918, 12.089], [2.879, 0.58, 5.941], [6.952, 0.794, 11.428], [2.684, 5.553, 11.224], [4.71, 0.629, 7.916], [7.489, 8.835, 5.346], [0.7, 2.829, 13.079], [4.408, 0.924, 6.326], [2.208, 7.05, 10.809], [1.393, 1.614, 12.332], [7.22, 0.104, 7.403], [3.641, 4.495, 13.976], [5.75, 8.758, 8.219], [9.016, 5.047, 7.441], [2.831, 7.26, 6.385], [0.3, 0.38, 12.31], [1.77, 9.712, 10.72], [1.318, 0.357, 6.321], [1.547, 7.996, 7.112], [1.531, 3.275, 9.825], [2.942, 1.168, 12.68], [1.474, 4.599, 10.73], [7.268, 7.373, 6.026], [4.265, 6.544, 6.708], [7.466, 9.742, 11.905], [5.257, 3.793, 6.72], [1.049, 0.831, 7.858], [6.768, 8.174, 11.625], [5.643, 7.14, 6.066], [7.098, 10.354, 5.791], [4.497, 2.508, 10.695], [4.083, 8.601, 10.146], [0.276, 7.023, 7.394], [0.187, 10.056, 10.915], [5.668, 8.29, 12.749], [0.134, 3.058, 9.049], [8.124, 0.929, 5.129], [9.474, 7.038, 11.172], [0.219, 3.4, 17.019], [0.317, 3.203, 22.324], [0.318, 8.458, 22.322], [5.57, 4.356, 22.745], [4.13, 8.834, 17.476], [7.04, 9.189, 14.222], [9.072, 9.608, 22.747], [9.069, 11.043, 21.218], [0.309, 2.012, 18.565], [9.072, 3.284, 18.994], [2.063, 9.606, 22.748], [7.317, 8.46, 22.327], [7.317, 1.954, 20.737], [3.817, 1.954, 20.735], [2.068, 5.792, 21.225], [5.568, 9.608, 22.754], [9.068, 7.166, 22.695], [5.441, 3.271, 18.592], [5.541, 11.222, 19.078], [1.91, 8.496, 18.632], [5.523, 10.292, 17.184], [2.154, 9.983, 17.275], [7.223, 2.348, 18.553], [9.141, 6.006, 19.14], [7.321, 4.68, 20.93], [3.818, 7.205, 20.74], [0.321, 7.197, 20.742], [7.147, 7.386, 14.75], [0.319, 4.671, 20.933], [3.817, 8.456, 22.326], [5.565, 1.916, 22.692], [2.067, 11.041, 21.217], [3.388, 6.157, 16.901], [0.318, 9.921, 20.924], [2.071, 7.164, 22.696], [5.569, 5.797, 21.221], [5.606, 6.512, 18.958], [3.874, 2.111, 18.687], [9.042, 11.278, 19.029], [5.567, 11.044, 21.223], [9.072, 5.794, 21.224], [7.463, 7.267, 18.553], [4.853, 5.358, 14.538], [7.53, 3.66, 16.939], [1.97, 4.704, 16.987], [7.256, 11.485, 17.038], [2.066, 4.353, 22.753], [8.685, 9.675, 15.267], [3.818, 4.679, 20.936], [2.561, 4.176, 15.132], [7.916, 6.227, 16.958], [3.704, 7.179, 18.54], [2.034, 5.927, 19.094], [9.067, 1.913, 22.691], [3.819, 9.928, 20.938], [0.317, 1.947, 20.739], [8.63, 4.645, 14.296], [6.998, 9.005, 17.757], [7.317, 7.206, 20.743], [2.314, 3.297, 18.356], [8.852, 10.162, 17.224], [9.068, 4.356, 22.75], [5.566, 7.166, 22.695], [2.037, 11.318, 19.106], [7.318, 3.21, 22.32], [0.395, 7.213, 18.67], [7.317, 9.928, 20.936], [2.066, 1.911, 22.689], [3.817, 3.206, 22.321], [9.163, 4.601, 17.508], [0.287, 11.001, 17.172], [0.348, 6.007, 16.98], [9.422, 8.437, 18.116], [9.359, 3.773, 12.577], [9.987, 7.258, 14.676], [3.749, 7.87, 14.6], [4.321, 3.23, 13.221], [5.562, 9.879, 15.223], [1.658, 8.924, 15.767], [6.866, 5.232, 15.305], [3.739, 11.401, 17.027]]}, "notes_on_the_results": {"known_limit": "Where our DFT code holds a lanthanide's 4f shell in the core, it uses pslibrary's PAW files with an added f projector. That projector was set by agreement with VASP, so a repeat in VASP isn't wholly independent. "}, "run_times": ["melt and quench of 2 cells with the learned potential PET-MAD, 64 runs (153 atoms): 2,595 to 5,361 s each on 4 vCPUs (AMD EPYC, Intel Xeon).", "r²SCAN relaxation in our DFT code, 128 runs (153 atoms): 208 to 2,687 s each on 16 vCPUs (AMD EPYC, Intel Xeon).", "HSE06 single point in our DFT code, 4 runs (153 atoms): 413 to 945 s each on 16 vCPUs (AMD EPYC, Intel Xeon)."]}